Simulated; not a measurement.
{"formula": "AgZnScF6", "space_group": "P-31c", "property": "surface energy and band edges", "of": {"face": "(0 0 0 1)", "termination": "half a plane of Ag, with 3 F at 1.42 Å beneath it as cut"}, "method": {"name": "r²SCAN on a slab, with HSE06 for the band edges that are marked so", "program": "dft", "known_error": "In our tests on ten faces, ionisation energies were on average 0.4 eV off in HSE06 and 0.8 in r²SCAN, and up to 1.1 and 1.7 too low (MgO), and seven faces' affinities 0.3 and 0.4 eV off on average, and up to 0.9 and 1.2; the surface energy is untested."}, "notes": ["The cut leaves half of one plane on each side, and a face that ends in a whole plane can have very different values.", "The cut breaks 11.7 Ag–F (2.47 Å) bonds per nm², for the two new faces together.", "The slab is bare and stoichiometric. A learned potential (PET-OMat) chose its cut and starting positions, from which r²SCAN relaxed it, with its middle held. A reconstruction may have been missed.", "The remaining notes are on the crystal's structure and ground state.", "r²SCAN puts Cu's and Ag's filled d levels too high, so such a compound's gap is typically 1 to 2 eV too narrow, and can close."], "structure": {"cell": {"a": 5.444, "c": 10.007}, "sites": [["Ag", "2b", 0, 0, 0], ["Zn", "2c", "1/3", "2/3", 0.25], ["Sc", "2d", "2/3", "1/3", 0.25], ["F", "12i", 0.0014, 0.3727, 0.642]], "relaxed_in": "r²SCAN", "starting_structure": "a calculated one from the Alexandria database", "slab": {"atoms": 108, "thickness_A": 30.0, "surface_cell": {"a": 5.44, "b": 9.43, "gamma": 90.0}}}, "values": {"surface_energy_J_per_m2": 0.29, "ionisation_energy_eV": 6.49, "electron_affinity_eV": 3.31, "ionisation_energy_hse06_eV": 7.61, "electron_affinity_hse06_eV": 2.86, "gap_at_face_eV": 3.18, "tensile_surface_stress_averaged_over_directions_N_per_m": -0.5, "outer_atoms_move_out_from_slab_middle_A": {"Ag": -0.57}}, "ground_state": {"method": "r²SCAN", "program": "dft", "energy_above_hull_meV_per_atom": 49, "magnetic_order": "none"}, "run_times": {"this_property": ["The learned potential PET-OMat, first guess at the structure, which DFT may not use (18 atoms): 15 s on 4 vCPUs (AMD EPYC).", "The learned potential PET-OMat, screening and relaxations of candidate slabs, 3 runs (at most 128 atoms): from 2.0 min (1 face) to 16 min (13 faces) on 16 vCPUs, summing to 20 min.", "r²SCAN relaxation in a fixed cell, 8 runs (6 k-points, cell with vacuum): from 15 s (54 atoms, 7 steps) to 70 s (90 atoms, 5 steps) on 16 vCPUs, summing to 4.8 min.", "r²SCAN single point, 13 runs: from 9 s (72 atoms, 6 k-points, cell with vacuum) to 93 s (108 atoms, 12 k-points, cell with vacuum) on 16 vCPUs, summing to 7.6 min.", "r²SCAN single point, 2 runs (18 atoms): 16 s (48 k-points) and 18 s (56 k-points) on 4 vCPUs (Intel Xeon).", "r²SCAN single point with band energies, 4 runs (bands at 22 k-points, cell with vacuum): from 71 s to 3.6 min (both of those: 90 atoms, 8 k-points) on 16 vCPUs, summing to 9.8 min.", "r²SCAN single point with band energies (18 atoms, 32 k-points, bands at 1 k-point): 9 s on 4 vCPUs (Intel Xeon).", "HSE06 single point with band energies (18 atoms, 32 k-points, bands at 2 k-points): 25 s on 16 vCPUs (AMD EPYC).", "HSE06 single point, 4 runs (cell with vacuum): from 69 s (54 atoms, 6 k-points) to 4.1 min (72 atoms, 6 k-points) on 16 vCPUs, summing to 11 min.", "Together these used 14 vCPU-hours.", "These runs were for 4 cuts of its faces together."]}}